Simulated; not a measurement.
{"material": "amorphous La₀.₈Zr₀.₂O₀.₉₇N₀.₄₂ on GaN", "family": "amorphous insulators on GaN and silicon carbide", "design": {"channel": "GaN", "host": "La", "guest": "Zr", "share": 0.2, "nitrogen": 0.3}, "what": "one cell of amorphous La₀.₈Zr₀.₂O₀.₉₇N₀.₄₂", "formula": "La32Zr8N16O40", "method": "Quenched from the melt with the learned potential PET-MAD, which also gave the vibrations, and relaxed with its cell in r²SCAN (our DFT code). The gap with vibrations is from one snapshot, so its difference from the gap at rest is noisy. A gap is at Γ. It passes over one filled level for every 20 anions, and up to as many empty ones that are spread over fewer than ten atoms. The optical permittivity is from r²SCAN in VASP.", "check_against_measurements": {"summary": "Barriers for holes were compared with 18 photoemission values from three groups, mostly of simple oxides on GaN. A change of insulator within one group's values was 0.63 eV off, against 1.03 eV for predicting no change, but among the metal oxides alone it was hardly better than predicting no change. Barriers for electrons failed the same check (1.6 eV off, no better than no change), and oxynitrides, the interface's own dipole and the other properties are unchecked.", "properties": {"barrier for holes": {"bar": "missed, with an error in a change of 0.63 eV, where 0.5 was allowed and predicting no change gives 1.03", "least_change_taken_as_resolved": "0.65 eV"}}, "failed": {"barrier for electrons": "an error in a change of 1.63 eV, against a bar of 0.50 and 1.60 for predicting no change"}}, "known_limit": "Against 12 measured cases on GaN and SiC, ten of this method's conduction edges were within about 0.8 eV, as often high as low. MgO's was about 3 eV too low, and that of an oxide of Al and Ti 1.5 eV too high. So a change in the barrier for electrons between insulators was no better than predicting none.", "caveats": ["By our own rule, a cell is partly crystallised if its cations' strongest Bragg peak is over half a perfect crystal's. Glassy ones have 0.15 to 0.4 of it, and some lie between.", "The hybrid's gaps of these glasses can miss those of real films by about 2 eV either way. Silica's is 9.9 eV against a measured 8.9 (Afanas'ev and Stesmans, 2000), and MgO's barriers on GaN are 2.3 eV for holes and 0.1 for electrons, against a measured 1.2 and 2.8 (Supardan and colleagues, 2019)."], "quench_ps": 13.8, "partly_crystallised": false, "density_g_cm3": 5.536, "optical_permittivity_zz": 4.762, "gap_ev": {"r2scan": 1.835, "hse06": 2.554, "dielectric_dependent_pbe0": 3.009, "dielectric_dependent_pbe0_with_vibrations": 3.062}, "cations": {"La": {"anions_around": 5.625, "median_bond_angstrom": 2.437}, "Zr": {"anions_around": 5.125, "median_bond_angstrom": 2.114}}, "largest_force_left_ev_angstrom": 0.034, "structure_from_learned_potential": {"lattice_angstrom": [[12.146, 0.0, 0.0], [0.0, 12.146, 0.0], [0.0, 0.0, 12.146]], "sites_fractional": [["La", 0.8614, 0.0461, 0.9884], ["O", 0.1404, 0.2545, 0.4259], ["N", 0.5796, 0.7595, 0.2483], ["Zr", 0.4978, 0.7555, 0.4003], ["La", 0.5341, 0.2493, 0.2929], ["La", 0.5372, 0.4037, 0.7716], ["La", 0.3322, 0.1957, 0.5627], ["La", 0.2038, 0.7354, 0.3464], ["O", 0.6691, 0.4505, 0.9121], ["N", 0.7938, 0.6056, 0.1536], ["N", 0.3098, 0.9337, 0.1236], ["La", 0.627, 0.5796, 0.0644], ["N", 0.6252, 0.0751, 0.3575], ["Zr", 0.4009, 0.348, 0.0614], ["N", 0.528, 0.4225, 0.1522], ["La", 0.2415, 0.3729, 0.8358], ["La", 0.6677, 0.2763, 0.0082], ["O", 0.0206, 0.364, 0.2578], ["La", 0.3761, 0.6462, 0.8558], ["Zr", 0.498, 0.0081, 0.4425], ["O", 0.3546, 0.3393, 0.6834], ["O", 0.8957, 0.8173, 0.404], ["Zr", 0.027, 0.1967, 0.2568], ["O", 0.1917, 0.5917, 0.9709], ["Zr", 0.1424, 0.1788, 0.0372], ["La", 0.7661, 0.6881, 0.3141], ["O", 0.0971, 0.3303, 0.9663], ["O", 0.6857, 0.3067, 0.3855], ["La", 0.6128, 0.1051, 0.7528], ["La", 0.67, 0.9644, 0.1988], ["La", 0.0895, 0.6441, 0.8105], ["O", 0.8812, 0.3156, 0.5357], ["Zr", 0.2667, 0.2777, 0.3143], ["O", 0.4612, 0.5615, 0.6859], ["La", 0.0226, 0.4238, 0.4401], ["La", 0.1916, 0.7829, 0.0496], ["O", 0.0352, 0.8141, 0.9089], ["La", 0.0749, 0.4791, 0.0803], ["O", 0.484, 0.989, 0.8353], ["N", 0.5415, 0.8516, 0.5326], ["La", 0.8356, 0.9225, 0.6734], ["O", 0.3997, 0.4449, 0.9151], ["O", 0.9823, 0.071, 0.7066], ["O", 0.128, 0.5879, 0.4649], ["O", 0.7691, 0.1082, 0.6254], ["La", 0.9757, 0.9095, 0.2577], ["La", 0.8917, 0.232, 0.7135], ["O", 0.7988, 0.7341, 0.6644], ["O", 0.2567, 0.7995, 0.7984], ["N", 0.3997, 0.891, 0.3436], ["O", 0.62, 0.6224, 0.4482], ["O", 0.23, 0.0312, 0.6311], ["La", 0.7805, 0.1565, 0.4403], ["N", 0.9845, 0.1524, 0.1038], ["La", 0.0794, 0.0189, 0.5204], ["La", 0.6071, 0.84, 0.9156], ["O", 0.3692, 0.6491, 0.4316], ["N", 0.3728, 0.3788, 0.4087], ["O", 0.8731, 0.5524, 0.4326], ["O", 0.4841, 0.2027, 0.1058], ["N", 0.8365, 0.9008, 0.1213], ["O", 0.5356, 0.9361, 0.0712], ["O", 0.6899, 0.4811, 0.6735], ["O", 0.7851, 0.2062, 0.8594], ["O", 0.734, 0.6914, 0.9205], ["La", 0.8106, 0.5551, 0.8121], ["N", 0.0683, 0.7506, 0.1861], ["La", 0.6123, 0.6845, 0.6361], ["La", 0.4041, 0.5213, 0.2697], ["La", 0.1226, 0.9437, 0.7934], ["N", 0.2851, 0.3896, 0.177], ["La", 0.32, 0.5121, 0.5649], ["O", 0.5444, 0.2354, 0.8723], ["O", 0.1563, 0.9349, 0.3622], ["O", 0.7446, 0.9626, 0.8281], ["La", 0.8931, 0.7253, 0.041], ["O", 0.9535, 0.0908, 0.369], ["O", 0.3157, 0.6935, 0.2016], ["La", 0.4008, 0.9065, 0.6824], ["O", 0.5069, 0.7693, 0.7696], ["O", 0.1689, 0.0493, 0.9421], ["N", 0.3723, 0.1344, 0.363], ["Zr", 0.4423, 0.8083, 0.1504], ["N", 0.4754, 0.7148, 0.0122], ["N", 0.4788, 0.0842, 0.5983], ["La", 0.7245, 0.4527, 0.4906], ["O", 0.2288, 0.5351, 0.7372], ["N", 0.1867, 0.1554, 0.2064], ["La", 0.4009, 0.0634, 0.9954], ["O", 0.3004, 0.2344, 0.9699], ["O", 0.9654, 0.5569, 0.6885], ["Zr", 0.2854, 0.006, 0.2741], ["O", 0.0251, 0.8622, 0.6245], ["O", 0.9656, 0.5593, 0.9389], ["La", 0.9598, 0.6889, 0.5456], ["O", 0.7209, 0.1133, 0.0852]]}, "structure_after_r2scan": {"lattice_angstrom": [[12.332, -0.051, 0.037], [-0.051, 11.971, 0.5], [0.037, 0.5, 12.291]], "sites_fractional": [["La", 0.8775, 0.0465, 0.988], ["O", 0.1328, 0.2418, 0.4284], ["N", 0.5693, 0.7407, 0.2444], ["Zr", 0.4926, 0.7492, 0.3978], ["La", 0.537, 0.2556, 0.2946], ["La", 0.5318, 0.409, 0.7748], ["La", 0.3483, 0.1996, 0.5635], ["La", 0.1919, 0.7287, 0.3398], ["O", 0.6592, 0.4565, 0.9145], ["N", 0.7857, 0.6068, 0.1566], ["N", 0.3087, 0.9486, 0.1126], ["La", 0.6243, 0.5788, 0.0685], ["N", 0.6293, 0.0707, 0.353], ["Zr", 0.4003, 0.3468, 0.0678], ["N", 0.5167, 0.4242, 0.1576], ["La", 0.24, 0.3662, 0.8389], ["La", 0.677, 0.2736, 0.9994], ["O", 0.0205, 0.3702, 0.2533], ["La", 0.3727, 0.6467, 0.8627], ["Zr", 0.4989, 0.0056, 0.4366], ["O", 0.3523, 0.3384, 0.6878], ["O", 0.8957, 0.8087, 0.3888], ["Zr", 0.0233, 0.1986, 0.2628], ["O", 0.1936, 0.6023, 0.9718], ["Zr", 0.1374, 0.1657, 0.0475], ["La", 0.7617, 0.6903, 0.3088], ["O", 0.102, 0.3246, 0.9722], ["O", 0.6766, 0.3048, 0.4013], ["La", 0.6298, 0.1062, 0.7506], ["La", 0.6736, 0.9668, 0.1965], ["La", 0.088, 0.6531, 0.8088], ["O", 0.8788, 0.3166, 0.5314], ["Zr", 0.2617, 0.2712, 0.3197], ["O", 0.4544, 0.5672, 0.684], ["La", 0.0161, 0.4254, 0.43], ["La", 0.1991, 0.7892, 0.0496], ["O", 0.9905, 0.8362, 0.8569], ["La", 0.0826, 0.4732, 0.0779], ["O", 0.4921, 0.991, 0.8307], ["N", 0.5234, 0.8446, 0.5287], ["La", 0.8667, 0.9045, 0.7165], ["O", 0.395, 0.4412, 0.9172], ["O", 0.0075, 0.0748, 0.6909], ["O", 0.1211, 0.5818, 0.4671], ["O", 0.7855, 0.099, 0.6336], ["La", 0.979, 0.9144, 0.2511], ["La", 0.9046, 0.2285, 0.7048], ["O", 0.8005, 0.7339, 0.6651], ["O", 0.2514, 0.805, 0.8143], ["N", 0.4152, 0.8948, 0.325], ["O", 0.6204, 0.6268, 0.4568], ["O", 0.2444, 0.0335, 0.6325], ["La", 0.7759, 0.1468, 0.449], ["N", 0.9804, 0.1523, 0.1176], ["La", 0.0936, 0.023, 0.512], ["La", 0.6073, 0.8388, 0.9162], ["O", 0.3616, 0.6459, 0.4239], ["N", 0.3568, 0.3752, 0.4126], ["O", 0.8701, 0.5538, 0.4335], ["O", 0.494, 0.2041, 0.1079], ["N", 0.8385, 0.8945, 0.125], ["O", 0.5435, 0.9353, 0.0689], ["O", 0.6867, 0.4823, 0.6772], ["O", 0.7948, 0.2149, 0.8533], ["O", 0.7401, 0.6944, 0.9201], ["La", 0.8104, 0.5585, 0.8137], ["N", 0.0703, 0.7574, 0.1786], ["La", 0.6114, 0.6902, 0.6358], ["La", 0.3917, 0.5223, 0.2643], ["La", 0.1337, 0.9598, 0.7921], ["N", 0.2827, 0.3863, 0.1757], ["La", 0.313, 0.5145, 0.5703], ["O", 0.5523, 0.2278, 0.871], ["O", 0.1654, 0.9242, 0.3603], ["O", 0.7449, 0.968, 0.8411], ["La", 0.8923, 0.7226, 0.0422], ["O", 0.9487, 0.0862, 0.3756], ["O", 0.3057, 0.7001, 0.1958], ["La", 0.4093, 0.9121, 0.6839], ["O", 0.5116, 0.7679, 0.7737], ["O", 0.0974, 0.0475, 0.9493], ["N", 0.3717, 0.1325, 0.3617], ["Zr", 0.4438, 0.8098, 0.1474], ["N", 0.4692, 0.7141, 0.0163], ["N", 0.4948, 0.0842, 0.5886], ["La", 0.7232, 0.4511, 0.4984], ["O", 0.2234, 0.538, 0.7414], ["N", 0.1779, 0.1498, 0.2181], ["La", 0.4264, 0.0749, 0.9889], ["O", 0.2973, 0.222, 0.9789], ["O", 0.9653, 0.5622, 0.6998], ["Zr", 0.2912, 0.0049, 0.2676], ["O", 0.0359, 0.8572, 0.6126], ["O", 0.9664, 0.5665, 0.9425], ["La", 0.9535, 0.6915, 0.5424], ["O", 0.7315, 0.1108, 0.0801]]}, "run_times": ["r²SCAN and HSE06 on the channel's crystal in our DFT code (4 atoms): 11 s on 16 vCPUs (Intel Xeon).", "melt, quench and vibrations of the glass with PET-MAD, 6 runs (96 atoms): 1,643 to 3,954 s each on 4 vCPUs (AMD EPYC).", "r²SCAN relaxation of the glass in our DFT code, 6 runs (96 atoms): 347 to 2,919 s each on 16 vCPUs (AMD EPYC, Intel Xeon).", "levels of the glass in our DFT code, once with HSE06 and twice with dielectric-dependent PBE0, 6 runs (96 atoms): 234 to 746 s each on 16 vCPUs (AMD EPYC, Intel Xeon).", "melt and quench of the insulator on the channel with PET-MAD, 10 runs (274 atoms): 564 to 1,805 s each on 16 vCPUs (AMD EPYC, Intel Xeon).", "r²SCAN relaxation of the stack in our DFT code, 10 runs (364 atoms): 614 to 1,422 s each on 16 vCPUs (AMD EPYC, Intel Xeon)."]}